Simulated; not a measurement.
{"formula": "NiBr2", "space_group": "R-3m", "property": "band gap", "method": {"name": "HSE06, without phonons or spin–orbit coupling", "program": "dft", "known_error": "In our tests on 44 magnetic insulators of 3d metals, HSE06 missed the measured gap, mostly an edge of absorption, by 0.7 eV on average, and was usually too wide."}, "notes": ["Whether the gap is direct is judged in the zone of the magnetic cell, which is twice as large as the crystal's primitive cell and folds its bands.", "Excitations within a partly filled d shell can absorb light far below this gap.", "The remaining notes are on the crystal's structure and ground state.", "r²SCAN+U+rVV10 can choose the wrong magnetic order, or give one to a crystal that really has none."], "structure": {"cell": {"a": 3.658, "c": 18.377}, "sites": [["Ni", "3a", 0, 0, 0], ["Br", "6c", 0, 0, 0.2554]], "relaxed_in": "r²SCAN+U+rVV10 (U = 2.4 eV on Ni)", "starting_structure": "a measured one from the Crystallography Open Database"}, "values": {"band_gap_eV": 3.41, "gap_type": "indirect", "least_direct_gap_eV": 3.51, "sizes_of_the_largest_moments_within_atomic_spheres_μB": {"Ni": 1.64, "Br": 0.14}}, "measured": ["The measured band gap is 3.5 eV, a charge-transfer gap, at 100 K, by photoconductivity, on a single crystal, taken here to be of the form with space group R-3m (Ronda et al., Physical Review B, 1987).", "A measured gap includes the effects of vibrations and of spin–orbit coupling, which usually narrow it, and an optical one is lower again by the exciton's binding. Where the gap is indirect, a value that isn't said to be direct or indirect may be the lowest direct gap.", "Measured: ordered moment 2 μB (for Ni).", "Measured: ordered moment 2 μB (CdCl2 type, for Ni)."], "ground_state": {"method": "r²SCAN+U+rVV10", "program": "dft", "energy_above_hull_meV_per_atom": 0, "band_gap_eV": 2.5, "magnetic_order": "antiferromagnetic"}, "run_times": {"this_property": ["HSE06 single point with band energies (6 atoms, 64 k-points, bands at 5 k-points, spin-polarised): 16 s on 16 vCPUs (AMD EPYC)."]}}